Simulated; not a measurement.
{"material": "amorphous SiO₂/largely crystalline HfO₂ with an oxide layer of 50% Al and 50% Ta", "family": "dipole layers between amorphous silica and largely crystalline hafnia", "design": {"dopant": "Ta", "codopant": "Al", "share": 50}, "added_cations_1e14_per_cm2": {"Al": 3.63, "Ta": 3.63}, "method": "Learned potentials made this structure. NEP89 quenched the two films, and PET-MAD relaxed them, and then, with every mass set to 25 u, melted the middle of the stack at 5000 K, held it at 3200 K for 4.5 ps, cooled it to 1400 K in 9 ps and then to 100 K, and relaxed it. r²SCAN at 500 eV (PAW, Γ point, dipole correction) then relaxed it for up to 12 steps, towards 0.12 eV/Å. Atoms tagged 0 stayed where the potentials put them, and those tagged 2 moved as one body. The undoped stacks' and crystalline oxides' values were calculated beforehand in the DFT code, with the same PAW files. A threshold shift is the vacuum step of a blank, which is the same stack with a layer of HfO₂, less this stack's.", "check_against_measurements": "This method missed its check: for six elements, differences between mean shifts were 0.32 V off, where 0.25 was allowed and predicting no change gives 0.44. That supports a large change's direction, and not its size. The other quantities are unchecked. Measured with Al alone, in other stacks: +40 mV for each 10¹⁴/cm² (Suarez-Segovia et al., IEEE Electron Device Letters), and +0.12 V for 0.56 nm of its oxide (Zheng et al., IEEE Transactions on Electron Devices, 2022).", "limits": "There is no silicon channel, gate metal or fixed charge, and the layer was put at the interface by hand. The potentials have no explicit long-range electrostatics. PET-MAD's energies favour large dipoles more than r²SCAN's do, so it probably exaggerates differences between layers. The slab's free faces can set its gap. The melt's height is fixed by an assumed volume for each oxide, which the added thickness mostly repeats.", "note": "This is one small glass. Its step scatters from glass to glass by 0.6 to 1.2 V, depending on the layer, so only the mean of many is a prediction. A state's shares are as the DFT code divides it among the atoms, and another division would give other shares.", "zero_of_the_shifts": "The blank only adds HfO₂ to HfO₂, which should shift nothing, yet its vacuum step lies 0.26 ± 0.05 V from that of the stack with no layer, for an unknown cause. So the zero of these shifts is unsure by about that much, and those from the blank were mostly more negative than the measured ones.", "threshold_shift_of_all_cells_V": {"mean": 0.101, "standard_error": 0.066, "cells": 125, "mean_from_the_stack_with_no_layer": 0.368}, "r2SCAN": {"vacuum_step_hafnia_less_silica_eV": -3.43, "slab_gap_eV": 2.478, "highest_filled_state_shares": {"Si": 0.03, "O": 0.95, "Hf": 0.0, "Al": 0.01, "Ta": 0.0}, "lowest_empty_state_shares": {"Si": 0.0, "O": 0.37, "Hf": 0.07, "Al": 0.01, "Ta": 0.55}, "threshold_shift_V": 1.651, "largest_force_left_eV_per_angstrom": 0.105, "dopants": {"Al": {"effective_coordination_number": 4.03, "oxygen_bond_angstrom": 1.767, "share_of_its_oxygens_on_Si": 0.59, "share_of_its_oxygens_on_Hf": 0.29}, "Ta": {"effective_coordination_number": 5.02, "oxygen_bond_angstrom": 1.948, "share_of_its_oxygens_on_Si": 0.21, "share_of_its_oxygens_on_Hf": 0.63}}, "Si_O_Si_bridges": 41, "oxygens_on_one_Si": 14, "O_O_bonds": 0}, "structure_from_the_learned_potentials": {"cell_angstrom": [10.5, 10.5, 29.0], "elements": "Si O O Si O O O O O O O O O O Si O O O O Si O Si O Si O O O Si O O Si O Si Si O O O O O Si O O Si Si Si Si Si O O O O O O Si Si O O O Si Si Si Si O O O O O O Si Si O O O O O Hf O O Hf Hf O O O Hf Hf O Hf O Hf O O Hf O O O O O O O O O O Hf Hf O Hf O Hf Hf Hf O O Hf O O O O O O O O Hf O O O O O O Hf O O Hf O Hf Hf O Hf O Hf Hf Hf O O O Al Ta Al O O O O O Ta O O Al O Al O O O O O O Ta O O Ta", "tags": "011000001100101101111111010100100110011011101011111001101100001100000110122221121212221222111222221221211121111121112211121121211222111122212122111111111111111111111111", "positions_angstrom": [[5.218, 5.362, 7.938], [0.629, 5.263, 11.47], [7.872, 3.686, 9.201], [4.324, 3.213, 6.049], [1.137, 1.319, 5.864], [6.629, 0.207, 6.067], [0.399, 10.289, 8.019], [4.559, 6.758, 7.379], [2.286, 3.595, 10.368], [1.956, 0.262, 12.105], [2.836, 3.386, 5.407], [2.194, 7.564, 6.594], [1.071, 9.178, 10.036], [7.838, 1.337, 8.184], [1.289, 2.867, 9.306], [9.109, 5.874, 9.975], [4.456, 1.588, 6.177], [9.045, 8.959, 9.671], [4.958, 8.668, 13.031], [8.744, 1.005, 12.399], [5.306, 5.449, 9.497], [4.37, 9.846, 9.368], [3.298, 0.343, 10.023], [5.45, 2.571, 11.698], [0.028, 6.51, 5.446], [6.136, 9.69, 15.322], [10.154, 7.907, 7.6], [9.704, 5.983, 11.493], [5.563, 3.87, 5.172], [4.366, 4.037, 7.471], [1.751, 0.097, 10.479], [4.326, 9.26, 6.226], [7.028, 4.199, 5.874], [9.186, 4.628, 8.963], [8.714, 5.072, 12.43], [3.38, 8.829, 8.591], [7.637, 2.713, 6.083], [5.253, 9.032, 10.424], [4.372, 1.526, 12.34], [1.472, 2.885, 6.143], [3.174, 5.893, 11.177], [5.675, 6.627, 11.691], [5.839, 8.269, 11.77], [0.607, 7.782, 6.276], [2.111, 4.713, 11.569], [0.201, 0.11, 6.397], [7.529, 10.181, 14.689], [4.815, 4.039, 11.588], [9.718, 10.29, 12.148], [9.307, 2.2, 13.505], [3.382, 10.177, 14.205], [1.792, 2.91, 7.735], [9.182, 0.542, 6.086], [4.744, 5.542, 10.999], [7.579, 2.137, 9.614], [9.522, 5.233, 7.496], [6.056, 2.071, 10.267], [0.986, 1.409, 9.925], [10.381, 8.952, 8.832], [7.81, 1.194, 6.582], [5.103, 0.162, 6.619], [3.623, 8.076, 7.165], [10.384, 3.626, 9.318], [8.45, 1.704, 10.937], [5.194, 0.178, 8.226], [0.514, 9.245, 5.562], [6.644, 5.122, 7.169], [0.252, 3.848, 5.67], [9.777, 5.136, 5.908], [3.101, 0.848, 13.046], [9.869, 7.455, 12.011], [8.309, 4.967, 5.187], [1.961, 2.312, 18.587], [5.442, 8.516, 22.003], [5.443, 5.797, 21.818], [1.945, 7.052, 23.4], [1.944, 5.798, 21.818], [8.826, 7.408, 17.353], [8.881, 5.862, 19.752], [5.44, 1.796, 23.392], [7.25, 9.805, 20.159], [3.69, 0.503, 23.756], [3.619, 10.154, 20.046], [7.191, 9.634, 22.289], [0.192, 4.389, 22.306], [1.939, 3.271, 22.01], [3.776, 8.99, 18.305], [7.188, 2.944, 23.826], [8.938, 1.796, 23.394], [8.941, 3.275, 22.013], [1.858, 4.73, 18.117], [7.991, 3.829, 13.64], [7.346, 1.851, 19.504], [7.191, 8.198, 23.822], [1.935, 0.548, 21.805], [8.946, 5.803, 21.824], [8.938, 0.549, 21.805], [1.944, 8.518, 22.002], [2.291, 7.675, 18.777], [0.189, 2.943, 23.827], [5.44, 0.546, 21.804], [4.586, 7.11, 15.309], [3.691, 4.386, 22.299], [1.754, 0.718, 19.747], [9.274, 6.27, 15.107], [5.552, 5.781, 19.633], [3.693, 8.2, 23.821], [1.846, 5.964, 19.691], [3.49, 3.345, 17.764], [0.26, 3.378, 18.496], [6.651, 6.353, 17.027], [3.686, 5.068, 20.157], [5.442, 7.05, 23.401], [3.638, 4.233, 15.689], [7.366, 7.151, 19.74], [5.631, 10.028, 18.189], [7.188, 0.502, 23.761], [3.695, 5.755, 23.773], [4.907, 4.868, 17.825], [0.843, 3.252, 15.772], [4.536, 2.373, 19.125], [3.692, 9.635, 22.285], [7.179, 4.667, 20.158], [6.659, 4.927, 14.981], [7.192, 5.755, 23.779], [8.941, 9.72, 18.236], [8.942, 8.521, 22.011], [0.273, 9.857, 20.1], [8.914, 0.72, 19.631], [5.442, 3.27, 22.007], [0.2, 5.756, 23.782], [1.938, 1.796, 23.393], [9.173, 4.788, 17.999], [5.658, 0.887, 19.699], [7.172, 8.601, 18.405], [3.585, 9.251, 16.326], [0.193, 9.637, 22.287], [0.187, 0.502, 23.762], [8.944, 7.053, 23.407], [0.275, 8.617, 18.24], [7.191, 4.389, 22.304], [1.853, 10.167, 17.96], [3.689, 2.944, 23.822], [0.196, 8.199, 23.82], [2.234, 3.528, 14.656], [5.133, 5.522, 15.94], [4.689, 8.898, 14.711], [8.221, 0.873, 15.621], [8.591, 8.984, 14.778], [7.374, 8.584, 11.881], [2.3, 4.217, 13.095], [5.093, 7.579, 18.821], [8.273, 5.492, 16.41], [0.592, 0.546, 15.625], [3.483, 1.632, 16.635], [9.014, 8.836, 11.424], [0.014, 1.947, 19.991], [9.56, 7.936, 15.657], [6.592, 2.841, 12.814], [0.175, 4.615, 20.171], [0.585, 8.326, 16.345], [9.633, 1.942, 17.606], [10.496, 7.082, 19.568], [2.493, 1.807, 14.249], [9.772, 1.944, 15.702], [8.672, 3.691, 15.646], [7.45, 0.414, 13.236], [2.472, 0.325, 15.867]]}, "structure_after_r2SCAN": {"cell_angstrom": [10.5, 10.5, 29.0], "elements": "Si O O Si O O O O O O O O O O Si O O O O Si O Si O Si O O O Si O O Si O Si Si O O O O O Si O O Si Si Si Si Si O O O O O O Si Si O O O Si Si Si Si O O O O O O Si Si O O O O O Hf O O Hf Hf O O O Hf Hf O Hf O Hf O O Hf O O O O O O O O O O Hf Hf O Hf O Hf Hf Hf O O Hf O O O O O O O O Hf O O O O O O Hf O O Hf O Hf Hf O Hf O Hf Hf Hf O O O Al Ta Al O O O O O Ta O O Al O Al O O O O O O Ta O O Ta", "tags": "011000001100101101111111010100100110011011101011111001101100001100000110122221121212221222111222221221211121111121112211121121211222111122212122111111111111111111111111", "positions_angstrom": [[5.218, 5.362, 7.938], [0.678, 5.372, 11.344], [7.884, 3.73, 9.186], [4.324, 3.213, 6.049], [1.137, 1.319, 5.864], [6.629, 0.207, 6.067], [0.399, 10.289, 8.019], [4.559, 6.758, 7.379], [2.313, 3.622, 10.348], [1.935, 0.321, 12.087], [2.836, 3.386, 5.407], [2.194, 7.564, 6.594], [1.066, 9.179, 10.044], [7.838, 1.337, 8.184], [1.298, 2.891, 9.293], [9.11, 5.937, 9.93], [4.456, 1.588, 6.177], [9.032, 8.989, 9.651], [5.014, 8.827, 12.942], [8.785, 1.044, 12.313], [5.38, 5.483, 9.494], [4.385, 9.832, 9.348], [3.322, 0.298, 10.059], [5.458, 2.662, 11.61], [0.028, 6.51, 5.446], [6.335, 9.638, 15.291], [10.154, 7.907, 7.6], [9.747, 6.058, 11.419], [5.563, 3.87, 5.172], [4.366, 4.037, 7.471], [1.754, 0.101, 10.457], [4.326, 9.26, 6.226], [7.028, 4.199, 5.874], [9.203, 4.656, 8.956], [8.791, 5.107, 12.349], [3.38, 8.829, 8.591], [7.637, 2.713, 6.083], [5.335, 9.014, 10.343], [4.369, 1.625, 12.212], [1.472, 2.885, 6.143], [3.205, 5.978, 11.068], [5.684, 6.682, 11.724], [5.891, 8.32, 11.719], [0.607, 7.782, 6.276], [2.144, 4.805, 11.474], [0.201, 0.11, 6.397], [7.671, 10.231, 14.611], [4.824, 4.131, 11.593], [9.755, 10.335, 12.073], [9.391, 2.229, 13.427], [3.514, 10.356, 14.1], [1.792, 2.91, 7.735], [9.182, 0.542, 6.086], [4.776, 5.619, 10.965], [7.582, 2.183, 9.562], [9.522, 5.233, 7.496], [6.054, 2.15, 10.192], [1.018, 1.426, 9.905], [10.381, 8.952, 8.832], [7.81, 1.194, 6.582], [5.103, 0.162, 6.619], [3.623, 8.076, 7.165], [10.393, 3.654, 9.348], [8.45, 1.762, 10.896], [5.194, 0.178, 8.226], [0.514, 9.245, 5.562], [6.644, 5.122, 7.169], [0.252, 3.848, 5.67], [9.777, 5.136, 5.908], [3.116, 0.964, 12.927], [9.898, 7.508, 12.0], [8.309, 4.967, 5.187], [2.151, 2.589, 18.354], [5.651, 8.891, 21.74], [5.652, 6.172, 21.556], [2.154, 7.427, 23.138], [2.153, 6.173, 21.556], [8.945, 7.598, 17.132], [9.079, 6.183, 19.446], [5.649, 2.171, 23.129], [7.464, 10.147, 19.902], [3.899, 0.878, 23.494], [3.819, 10.475, 19.829], [7.4, 10.009, 22.026], [0.401, 4.764, 22.044], [2.148, 3.646, 21.747], [3.998, 9.274, 18.129], [7.398, 3.318, 23.563], [9.148, 2.171, 23.132], [9.151, 3.65, 21.751], [2.066, 5.014, 17.858], [8.031, 3.858, 13.496], [7.55, 2.185, 19.256], [7.4, 8.573, 23.56], [2.144, 0.923, 21.543], [9.155, 6.177, 21.562], [9.148, 0.924, 21.543], [2.153, 8.893, 21.74], [2.511, 7.986, 18.615], [0.399, 3.318, 23.565], [5.649, 0.92, 21.542], [4.665, 7.262, 15.182], [3.901, 4.761, 22.036], [1.946, 1.032, 19.513], [9.552, 6.406, 14.946], [5.764, 6.07, 19.331], [3.902, 8.575, 23.558], [2.056, 6.234, 19.425], [3.646, 3.572, 17.496], [0.452, 3.651, 18.183], [6.814, 6.413, 16.852], [3.9, 5.393, 19.932], [5.652, 7.425, 23.139], [3.807, 4.361, 15.463], [7.564, 7.474, 19.491], [5.822, 10.348, 17.966], [7.398, 0.877, 23.499], [3.904, 6.13, 23.511], [4.979, 5.137, 17.599], [0.992, 3.403, 15.794], [4.729, 2.681, 18.882], [3.902, 10.01, 22.022], [7.388, 4.992, 19.898], [6.839, 5.118, 14.753], [7.402, 6.13, 23.516], [9.164, 9.96, 18.006], [9.152, 8.896, 21.748], [0.47, 10.18, 19.869], [9.122, 1.054, 19.332], [5.651, 3.645, 21.744], [0.409, 6.13, 23.519], [2.148, 2.171, 23.13], [9.35, 5.006, 17.758], [5.874, 1.223, 19.444], [7.37, 8.918, 18.148], [3.734, 9.439, 16.174], [0.403, 10.011, 22.024], [0.396, 0.876, 23.499], [9.154, 7.428, 23.144], [0.498, 8.902, 18.04], [7.401, 4.764, 22.041], [2.03, 10.448, 17.744], [3.899, 3.319, 23.56], [0.406, 8.574, 23.558], [2.306, 3.673, 14.559], [5.284, 5.683, 15.719], [4.792, 9.042, 14.618], [8.302, 0.956, 15.57], [8.819, 9.127, 14.622], [7.422, 8.623, 11.893], [2.301, 4.378, 13.023], [5.326, 7.871, 18.535], [8.443, 5.638, 16.16], [0.682, 0.696, 15.474], [3.674, 1.796, 16.441], [9.04, 8.874, 11.388], [0.224, 2.258, 19.75], [9.791, 8.068, 15.483], [6.603, 2.872, 12.736], [0.381, 4.921, 19.894], [0.808, 8.497, 16.175], [9.75, 2.128, 17.46], [10.707, 7.372, 19.322], [2.519, 1.952, 14.122], [9.843, 2.031, 15.537], [8.794, 3.798, 15.473], [7.5, 0.491, 13.19], [2.594, 0.515, 15.725]]}, "run_times": ["melt and quench of 2 cells with the learned potential PET-MAD, 64 runs (168 atoms): 2,241 to 5,120 s each on 4 vCPUs (AMD EPYC, Intel Xeon).", "r²SCAN relaxation, 128 runs (168 atoms): 85 to 1,260 s each on 16 vCPUs (AMD EPYC, Intel Xeon).", "HSE06 single point, 3 runs (168 atoms): 426 to 1,190 s each on 16 vCPUs (AMD EPYC, Intel Xeon)."]}